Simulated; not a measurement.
{"material": "SrCu4As2", "space_group": "R-3m (166)", "method": "Plane-wave PAW DFT in our DFT code, on a perfect, fully ordered crystal, which may really be disordered, or stable only at another pressure or temperature. The main method, r²SCAN, relaxed it at 0 K within its space group, and searched its primitive cell for a lower electronic or magnetic state. Its Fermi surface is in r²SCAN, PBEsol, LAK (the meta-GGA of Lebeda, Aschebrock and Kümmel), HSE06 and r²SCAN with spin–orbit coupling, all from that structure and any moments, with no further search. Spin–orbit coupling is left out unless it's named. The interpolated bands were cut into sheets at a row of energies, for a thermal mean at 295 K, and Chambers's formula was summed over the electrons' semiclassical orbits on them, without magnetic breakdown. Except in any section on phonons, the scattering isn't calculated. Every state is assumed to have either the same mean free path λ or the same relaxation time, whose size then cancels from the weak-field Hall coefficient.", "definitions": "The Hall tensor R is that of E = (R B) × J, and is negative for electrons. Its mean is a third of its trace. The Hall density is 1/|eR|, from that mean, and counts the carriers only for a single round pocket. ρλ is the resistivity times an equal path, and its mean is that of the mean conductivity. The Hall mobility is the size of the mean R over the mean resistivity, so in an anisotropic metal it mixes directions. It's left out where the anisotropy is extreme, or puts it above the mobility for every choice of axes. The ballistic conductance is per area of the named plane. x lies along a, y in the plane of a and b, and z at right angles to both.", "tests": "Our tests, as shares of a Hall tensor's largest component (or of 0.5e-10 m³/C, if that is more), for assumed scattering: in the main method, finer meshes and sheets moved about 4,000 metals' tensors at 0 K by a median 0.3%, about one in 100 by over 10%, and the worst by 56%. Our own sum over the triangles stands in for the orbits where the usual sheets failed, where ρλ differs over tenfold between directions, or where the tensors at 0 and 295 K lie very far apart. In PBEsol, VASP with BoltzTraP2 repeated 131 cells of up to 8 atoms within a median 2.5% for equal paths and 5% for equal times, though a tenth were over about 20% off, and the worst 73%. The finer settings moved the mean transverse magnetoresistance at 100 T nm by a median 0.3% of itself and up to 20%, where it's over 0.001%. HSE06's k-mesh is twice as coarse as the others', and neither it nor the phonons' meshes were tested.", "lab_check": "Our Hall coefficients missed their lab check, which was fixed beforehand for equal paths. In 15 nonmagnetic compounds at room temperature, two of them silicides and none an aluminide, the main method's differed from the measured ones by a median 59%, with one sign wrong, and 5 of 14 elements' signs were wrong too. For equal times the compounds' differed by 57%, with no sign wrong. With the phonons' own scattering they differed by 39%, with no sign wrong, in the 14 that gave a value. Most of the measurements are of films or were read off figures, and three doubtful ones were left out. Other studies of three of our worst misses, which we looked for only afterwards, differ from those used by up to tenfold and lie nearer to ours, so these figures may overstate our errors up to twofold.", "series": ["Crystals in R-3m with 2 As, 2+2 Cu and 1 X in the primitive cell: Hall coefficients"], "with_the_phonons'_scattering": "Its phonons weren't calculated, so its stability is unchecked too.", "Hall_coefficient_at_295_K_for_assumed_scattering_1e-10_m3_C": {"r²SCAN": {"equal_mean_free_paths": {"field along a": -12.0, "field along c": 7.21, "mean": -5.6}, "equal_relaxation_times": {"field along a": -9.15, "field along c": 12.8, "mean": -1.85}}, "PBEsol": {"equal_mean_free_paths": {"field along a": -6.18, "field along c": 8.44, "mean": -1.3}, "equal_relaxation_times": {"field along a": -6.92, "field along c": 3.66, "mean": -3.39}}, "LAK": {"equal_mean_free_paths": {"field along a": -14.1, "field along c": 7.54, "mean": -6.91}, "equal_relaxation_times": {"field along a": -9.88, "field along c": 16.0, "mean": -1.25}}, "HSE06": {"equal_mean_free_paths": {"field along a": -25.4, "field along c": 17.9, "mean": -11.0}, "equal_relaxation_times": {"field along a": -14.5, "field along c": 36.6, "mean": 2.55}}, "r²SCAN with spin–orbit coupling": {"equal_mean_free_paths": {"field along a": -12.0, "field along c": 7.17, "mean": -5.58}, "equal_relaxation_times": {"field along a": -9.16, "field along c": 12.6, "mean": -1.9}}}, "its_mean_for_equal_paths": {"sign": "All 5 methods with a value have it negative, though they share that assumption.", "range_across_methods_1e-10_m3_C": 9.7, "as_percent_of_their_mean_size": 160.0, "equal_times_give_the_opposite_sign_in": ["HSE06"]}, "from_that_mean": {"r²SCAN": {"sign": "as of electrons", "Hall_density_1e22_per_cm3": 1.11, "Hall_density_per_atom": 0.187, "Hall_mobility_for_each_nm_of_path_cm2_V_s": 1.74}, "PBEsol": {"sign": "as of electrons", "Hall_density_1e22_per_cm3": 4.78, "Hall_density_per_atom": 0.804, "Hall_mobility_for_each_nm_of_path_cm2_V_s": 0.502}, "LAK": {"sign": "as of electrons", "Hall_density_1e22_per_cm3": 0.903, "Hall_density_per_atom": 0.152, "Hall_mobility_for_each_nm_of_path_cm2_V_s": 2.03}, "r²SCAN with spin–orbit coupling": {"sign": "as of electrons", "Hall_density_1e22_per_cm3": 1.12, "Hall_density_per_atom": 0.188, "Hall_mobility_for_each_nm_of_path_cm2_V_s": 1.73}}, "by_band_in_r²SCAN_for_equal_paths": {"about": "The bands near the Fermi level, upwards in energy, but for those with next to no part. Two that a screw axis sticks together on a face of the zone count as one.", "bands": [{"percent_of_the_conductivity": 0.1, "part_of_the_mean_Hall_coefficient_1e-10_m3_C": 0.106}, {"percent_of_the_conductivity": 0.5, "part_of_the_mean_Hall_coefficient_1e-10_m3_C": 0.197}, {"percent_of_the_conductivity": 10.9, "part_of_the_mean_Hall_coefficient_1e-10_m3_C": 2.23}, {"percent_of_the_conductivity": 29.4, "part_of_the_mean_Hall_coefficient_1e-10_m3_C": 2.83}, {"percent_of_the_conductivity": 59.0, "part_of_the_mean_Hall_coefficient_1e-10_m3_C": -11.0}]}, "magnetoresistance": {"about": "The rise of the resistivity in a field, in % and to no finer than 0.001, for equal paths. It depends only on the field times the path. A mean is over fields and currents along x, y and z. These values have no lab check.", "transverse_mean": {"r²SCAN": {"100 T nm": 0.94, "1000 T nm": 39.0}, "PBEsol": {"100 T nm": 1.3, "1000 T nm": 39.0}, "LAK": {"100 T nm": 0.94, "1000 T nm": 41.0}, "HSE06": {"100 T nm": 1.3, "1000 T nm": 51.0}, "r²SCAN with spin–orbit coupling": {"100 T nm": 0.93, "1000 T nm": 39.0}}, "longitudinal_mean": {"r²SCAN": {"100 T nm": 0.5, "1000 T nm": 20.0}, "PBEsol": {"100 T nm": 0.58, "1000 T nm": 19.0}, "LAK": {"100 T nm": 0.53, "1000 T nm": 19.0}, "HSE06": {"100 T nm": 0.53, "1000 T nm": 17.0}, "r²SCAN with spin–orbit coupling": {"100 T nm": 0.5, "1000 T nm": 19.0}}, "in_r²SCAN_at_100_T_nm": {"field along x": {"current along x": 0.44, "current along y": 0.57, "current along z": 0.78}, "field along y": {"current along x": 0.57, "current along y": 0.44, "current along z": 0.78}, "field along z": {"current along x": 1.5, "current along y": 1.5, "current along z": 0.62}}}, "Fermi_surface": {"r²SCAN": {"rho_lambda_1e-16_ohm_m2": {"along a": 29.8, "along c": 38.3, "mean": 32.2}, "mean_speed_1e5_m_s": 5.55, "ballistic_conductance_1e15_S_m2": {"(0001)": 0.197, "(10-10)": 0.246, "(11-20)": 0.239, "(10-11)": 0.25}}, "PBEsol": {"rho_lambda_1e-16_ohm_m2": {"along a": 23.8, "along c": 32.0, "mean": 26.0}, "mean_speed_1e5_m_s": 5.44, "ballistic_conductance_1e15_S_m2": {"(0001)": 0.243, "(10-10)": 0.307, "(11-20)": 0.299, "(10-11)": 0.312}}, "LAK": {"rho_lambda_1e-16_ohm_m2": {"along a": 31.5, "along c": 40.8, "mean": 34.1}, "mean_speed_1e5_m_s": 5.45, "ballistic_conductance_1e15_S_m2": {"(0001)": 0.185, "(10-10)": 0.232, "(11-20)": 0.227, "(10-11)": 0.236}}, "HSE06": {"rho_lambda_1e-16_ohm_m2": {"along a": 43.5, "along c": 52.7, "mean": 46.2}, "mean_speed_1e5_m_s": 6.0, "ballistic_conductance_1e15_S_m2": {"(0001)": 0.139, "(10-10)": 0.168, "(11-20)": 0.167, "(10-11)": 0.171}}, "r²SCAN with spin–orbit coupling": {"rho_lambda_1e-16_ohm_m2": {"along a": 29.8, "along c": 38.3, "mean": 32.2}, "mean_speed_1e5_m_s": 5.53, "ballistic_conductance_1e15_S_m2": {"(0001)": 0.197, "(10-10)": 0.246, "(11-20)": 0.24, "(10-11)": 0.25}}}, "at_0_K": {"Hall_coefficient_1e-10_m3_C": {"r²SCAN": {"equal_mean_free_paths": {"field along a": -12.0, "field along c": 6.25, "mean": -5.91}, "equal_relaxation_times": {"field along a": -9.24, "field along c": 13.1, "mean": -1.79}}, "HSE06": {"equal_mean_free_paths": {"field along a": -26.6, "field along c": 19.0, "mean": -11.4}, "equal_relaxation_times": {"field along a": -14.8, "field along c": 37.6, "mean": 2.64}}}, "largest_change_of_a_component_with_finer_meshes_and_sheets_in_r²SCAN": {"equal_mean_free_paths": {"1e-10_m3_C": 0.031, "percent_of_the_largest_component": 0.3}, "equal_relaxation_times": {"1e-10_m3_C": 0.023, "percent_of_the_largest_component": 0.2}}}, "copper_calculated_likewise": {"Hall_coefficient_at_295_K_1e-10_m3_C": {"with_the_phonons'_scattering": {"r²SCAN": -0.399, "PBEsol": -0.389, "RPBE": -0.477}, "equal_mean_free_paths": {"r²SCAN": -0.357, "PBEsol": -0.358, "LAK": -0.35, "HSE06": -0.375}, "equal_relaxation_times": {"r²SCAN": -0.452, "PBEsol": -0.453, "LAK": -0.444, "HSE06": -0.472}}, "transverse_magnetoresistance_at_100_T_nm_percent": {"r²SCAN": 0.027, "PBEsol": 0.027, "LAK": 0.027, "HSE06": 0.028}}, "structure_in_r²SCAN": {"conventional_cell": {"lengths_A": [4.1551, 4.1551, 23.6187], "angles_deg": [90.0, 90.0, 120.0]}, "primitive_vectors_A": [[2.0776, 1.1995, 7.8729], [-2.0776, 1.1995, 7.8729], [0.0, -2.399, 7.8729]], "fractional_sites": [["Sr", 0.0, 0.0, 0.0], ["Cu", 0.1448, 0.1448, 0.1448], ["Cu", 0.8552, 0.8552, 0.8552], ["Cu", 0.4412, 0.4412, 0.4412], ["Cu", 0.5588, 0.5588, 0.5588], ["As", 0.2475, 0.2475, 0.2475], ["As", 0.7525, 0.7525, 0.7525]]}, "run_times": ["r²SCAN relaxation of the crystal, with a search for lower electronic states, in our DFT code (7 atoms): 96 s on 32 vCPUs (AMD EPYC).", "r²SCAN Fermi sheets at 295 K, with their orbits in a magnetic field, in our DFT code (7 atoms): 157 s on 16 vCPUs (Intel Xeon).", "r²SCAN Fermi sheets at 0 K, with their orbits in a magnetic field, in our DFT code, 2 runs (7 atoms): 29 to 71 s each on 16 vCPUs (Intel Xeon).", "PBEsol Fermi sheets at 295 K, with their orbits in a magnetic field, in our DFT code (7 atoms): 154 s on 16 vCPUs (AMD EPYC 9755).", "LAK Fermi sheets at 295 K, with their orbits in a magnetic field, in our DFT code (7 atoms): 62 s on 16 vCPUs (AMD EPYC).", "HSE06 Fermi sheets at 295 K, with their orbits in a magnetic field, in our DFT code (7 atoms): 170 s on 16 vCPUs (Intel Xeon).", "HSE06 Fermi sheets at 0 K, with their orbits in a magnetic field, in our DFT code (7 atoms): 88 s on 16 vCPUs (AMD EPYC).", "r²SCAN with spin–orbit coupling Fermi sheets at 295 K, with their orbits in a magnetic field, in our DFT code (7 atoms): 320 s on 16 vCPUs (Intel Xeon)."]}